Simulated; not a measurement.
{"reaction": "Sn(thd)2 → Sn(thd) + thd", "what": "Loss of thd from bis(2,2,6,6-tetramethyl-3,5-heptanedionato)tin as a radical, in the gas", "ligands": {"thd": "2,2,6,6-tetramethyl-3,5-heptanedionato"}, "about": "Each species is calculated as one uncharged molecule in vacuum, in its lowest form found, whatever its form in a real solid, liquid or vapour. Molecules are chosen to fill series, and some have never been made.", "series": ["Loss of thd from M(thd)2 as a radical, in the gas", "Loss of X from SnX2 as a radical, in the gas"], "method": {"program": "The DFT code, in Gaussian basis sets, with all electrons and scalar relativity (X2C).", "structures": "Shapes, conformers and spins were searched with the learned potential OrbMol-v2. The lowest few of each spin were then relaxed in PBE0-D3(BJ), which also gave the harmonic vibrations. That used x2c-TZVPPall on C and H, and the energies' basis on other atoms.", "energies": "Single points on those structures, each with a search for lower electronic states, in x2c-TZVPPall (quadruple zeta from K on) with added diffuse functions, and with no counterpoise correction. Open shells are unrestricted, and so is a singlet where that lowers it. Each species has the spin that is lowest in ωB97M-V, which is the main method. ωB97M(2) is a double hybrid.", "thermal_terms": "An ideal gas at 1 bar, of rigid rotors with PBE0-D3(BJ)'s unscaled harmonic vibrations. The entropy of modes under about 100 cm⁻¹ is damped by Grimme's formula. Only one conformer counts, so entropies and free energies of floppy molecules are rough. All the methods share these terms, and the spin–orbit shift.", "charges_and_bond_orders": "Intrinsic charges and spin populations come from the DFT code's own form of intrinsic atomic orbitals, and bond orders are Wiberg–Mayer indices in similar orbitals.", "spin_orbit_coupling": "Its shift is that of self-consistent two-component PBE0, in a triple-zeta basis with spin–orbit core potentials on heavy atoms. A light degenerate radical has its first-order lowering instead, and a free F, Cl or Br atom has its hydride's shift plus that lowering (an atom's from the DFT code's built-in PBE atom)."}, "check_against_measurements": "This reaction counts as unchecked, as the check had too few cases like it. On 36 measured main-group bond enthalpies (nearly all to H, halogens or alkyls, and none of them to Ga or In), ωB97M-V is off by a mean of 10 kJ/mol (3.1%), and passes the marks that were set beforehand.", "check_of_the_search": "Of 139 random reactions that were searched again, with 2.5 times the effort and other random starts, 0 of 263 species and 2 of 32 saddles came out over 4 kJ/mol lower. The largest fall in a barrier was 41 kJ/mol (13%). The reaction enthalpies moved by a mean of 0.1 kJ/mol (0.04%). That leaves out 1 whose repeat hadn't ended.", "products_less_reactants": {"enthalpy_at_298_K_kJ_per_mol": {"ωB97M-V": 374.2, "PBE0-D3(BJ)": 357.0, "r²SCAN-D4": 361.2, "ωB97M(2)": 377.9}, "agreement": "The 4 values agree on its sign. They span 21 kJ/mol, or 6% of ωB97M-V's.", "its_parts_kJ_per_mol": {"ωB97M-V electronic energy": 385.5, "spin–orbit shift": -1.7, "PBE0-D3(BJ) zero-point energy": -10.4, "heating to 298 K": 0.9}, "PBE0-D3(BJ)_entropy_at_298_K_J_per_mol_K": 233, "ωB97M-V_Gibbs_energy_at_1_bar_kJ_per_mol": {"298 K": 305, "500 K": 256, "700 K": 207}, "D3(BJ)_dispersion's_part_of_PBE0's_value_kJ_per_mol": 35.6}, "the_broken_bond_in_PBE0-D3(BJ)": {"ligand": "thd", "binds": "by 2 of its 2 possible donor atoms", "distances_Å": {"Sn–O": [2.138, 2.264]}, "sum_of_those_bonds'_orders": 0.82, "ligand's_intrinsic_charge_e": -0.49, "ligand's_Bader_charge_e": -0.73, "electronic_energy_to_part_the_unrelaxed_fragments_kJ_per_mol": 422, "their_relaxation_afterwards_kJ_per_mol": {"the rest": -7, "the ligand": -47}}, "ceilings_on_the_rate": {"method": "A rough ceiling, as no path was searched: the equilibrium constant, times the rate at which the two products would rejoin if every collision of hard spheres 5 Å across did so, and at most kT/h. A barrier to rejoining, a change of spin or the need to line up makes the real rate lower, perhaps by powers of ten. It's the forward rate alone, in the high-pressure limit, so a small molecule at a reactor's pressure can be far slower, and a surface far faster. The rates aren't checked against measurements, and an error of 10 kJ/mol changes one 8-fold at 300 °C. The methods share their entropies, whose error can be tenfold too, and isn't in the spread.", "200 °C": {"log10_of_the_rate_per_s": {"ωB97M-V": -19.4, "PBE0-D3(BJ)": -17.5, "r²SCAN-D4": -17.9, "ωB97M(2)": -19.8}, "spread_across_methods_in_powers_of_ten": 2.3, "in_ωB97M-V": {"set_by": "the products' parting", "ΔH_kJ_per_mol": 373, "log10_of_the_prefactor_of_exp(−ΔH/RT)_per_s": 21.8}}, "300 °C": {"log10_of_the_rate_per_s": {"ωB97M-V": -12.2, "PBE0-D3(BJ)": -10.6, "r²SCAN-D4": -11.0, "ωB97M(2)": -12.5}, "spread_across_methods_in_powers_of_ten": 1.9, "in_ωB97M-V": {"set_by": "the products' parting", "ΔH_kJ_per_mol": 371, "log10_of_the_prefactor_of_exp(−ΔH/RT)_per_s": 21.7}}, "400 °C": {"log10_of_the_rate_per_s": {"ωB97M-V": -7.1, "PBE0-D3(BJ)": -5.8, "r²SCAN-D4": -6.1, "ωB97M(2)": -7.4}, "spread_across_methods_in_powers_of_ten": 1.6, "in_ωB97M-V": {"set_by": "the products' parting", "ΔH_kJ_per_mol": 370, "log10_of_the_prefactor_of_exp(−ΔH/RT)_per_s": 21.6}}}, "species": [{"species": "Sn(thd)2", "name": "bis(2,2,6,6-tetramethyl-3,5-heptanedionato)tin", "formula": "C22H38O4Sn", "spin": "singlet", "spins_tried": ["singlet", "triplet"], "starts_relaxed": {"by the learned potential": 54, "by DFT, until clearly higher": 5}, "in_PBE0-D3(BJ)": {"bonds_to_the_centre": [{"ligand": "thd", "count": 2, "binds": "by 2 of its 2 possible donor atoms", "distances_Å": {"Sn–O": [2.136, 2.261]}, "sum_of_those_bonds'_orders": 0.83, "ligand's_intrinsic_charge_e": -0.49}], "angles_degrees": {"O–Sn–O": [79, 80, 89, 150]}, "centre's_charge_e": {"intrinsic": 0.98, "Bader": 1.46}, "dipole_moment_D": 2.9, "highest_filled_level_eV": -6.52, "orbital_gap_eV": 5.31, "zero_point_energy_kJ_per_mol": 1481.2, "entropy_at_298_K_J_per_mol_K": 834, "strongest_harmonic_infrared_bands_[cm⁻¹,km/mol]": [[1461, 337], [1568, 987], [1629, 712], [1656, 366], [3121, 334]], "atoms_Å": "Sn 0.000 0.000 0.000; C 4.401 1.633 0.449; C 3.982 1.691 -1.023; C 4.559 2.948 -1.659; C 4.523 0.460 -1.754; C 2.456 1.624 -1.063; O 1.982 0.541 -0.584; C 1.709 2.676 -1.579; C 0.314 2.673 -1.737; C -0.400 3.860 -2.389; C -1.001 3.351 -3.703; C -1.528 4.302 -1.453; C 0.510 5.046 -2.674; O -0.434 1.718 -1.405; H 4.038 2.505 0.997; H 3.998 0.742 0.926; H 5.491 1.612 0.523; H 4.236 3.853 -1.141; H 5.649 2.910 -1.604; H 4.284 3.034 -2.712; H 4.239 0.474 -2.808; H 4.138 -0.455 -1.306; H 5.614 0.447 -1.697; H 2.247 3.542 -1.919; H -1.568 4.150 -4.185; H -0.219 3.025 -4.392; H -1.669 2.510 -3.518; H -1.131 4.696 -0.515; H -2.113 5.091 -1.930; H -2.186 3.466 -1.221; H 1.295 4.797 -3.391; H -0.080 5.858 -3.104; H 0.980 5.425 -1.764; C 1.141 4.280 1.821; C 0.528 3.360 2.882; C -0.970 3.648 3.001; C 1.198 3.629 4.223; C 0.704 1.926 2.383; O -0.005 1.650 1.359; C 1.586 1.057 3.012; C 1.779 -0.290 2.667; C 2.710 -1.180 3.494; C 1.815 -2.187 4.224; C 3.548 -0.416 4.511; C 3.638 -1.929 2.537; O 1.189 -0.870 1.719; H 0.976 5.324 2.096; H 0.692 4.098 0.846; H 2.217 4.116 1.733; H -1.122 4.686 3.302; H -1.433 3.005 3.752; H -1.474 3.480 2.050; H 2.283 3.519 4.169; H 0.990 4.656 4.529; H 0.821 2.965 5.004; H 2.135 1.438 3.854; H 1.222 -2.760 3.511; H 2.431 -2.879 4.802; H 1.134 -1.680 4.912; H 4.166 0.347 4.033; H 4.216 -1.112 5.022; H 2.932 0.064 5.273; H 4.241 -2.648 3.096; H 4.319 -1.244 2.027; H 3.065 -2.465 1.782"}}, {"species": "Sn(thd)", "name": "(2,2,6,6-tetramethyl-3,5-heptanedionato)tin", "formula": "C11H19O2Sn", "spin": "doublet", "⟨S²⟩_in_ωB97M-V": 0.754, "spins_tried": ["doublet", "quartet"], "starts_relaxed": {"by the learned potential": 78, "by DFT, until clearly higher": 4}, "in_PBE0-D3(BJ)": {"bonds_to_the_centre": [{"ligand": "thd", "count": 1, "binds": "by 2 of its 2 possible donor atoms", "distances_Å": {"Sn–O": [2.152, 2.152]}, "sum_of_those_bonds'_orders": 0.98, "ligand's_intrinsic_charge_e": -0.43}], "angles_degrees": {"O–Sn–O": [83]}, "centre's_charge_e": {"intrinsic": 0.42, "Bader": 0.71}, "centre's_intrinsic_spin_population": 0.95, "dipole_moment_D": 2.89, "highest_filled_level_eV": -3.92, "orbital_gap_eV": 2.36, "zero_point_energy_kJ_per_mol": 740.0, "entropy_at_298_K_J_per_mol_K": 545, "strongest_harmonic_infrared_bands_[cm⁻¹,km/mol]": [[1430, 242], [1565, 498], [1634, 640], [3049, 132], [3124, 190]], "atoms_Å": "Sn 0.000 0.000 0.000; C 0.214 0.277 4.827; C 1.145 -0.791 4.246; C 2.429 -0.837 5.065; C 0.458 -2.158 4.308; C 1.365 -0.454 2.773; O 0.296 -0.417 2.090; C 2.648 -0.218 2.274; C 2.974 0.098 0.952; C 4.424 0.335 0.537; C 4.511 1.753 -0.036; C 5.422 0.192 1.677; C 4.759 -0.681 -0.559; O 2.141 0.217 0.002; H -0.010 0.042 5.869; H -0.721 0.321 4.270; H 0.681 1.265 4.795; H 3.118 -1.600 4.700; H 2.945 0.125 5.068; H 2.183 -1.082 6.100; H 0.235 -2.411 5.347; H 1.102 -2.940 3.899; H -0.473 -2.150 3.743; H 3.462 -0.284 2.973; H 4.275 2.499 0.727; H 3.817 1.880 -0.866; H 5.524 1.943 -0.394; H 6.428 0.376 1.296; H 5.411 -0.812 2.105; H 5.235 0.913 2.476; H 4.704 -1.703 -0.177; H 4.069 -0.590 -1.397; H 5.775 -0.508 -0.922"}}, {"species": "thd", "name": "the neutral radical of the 2,2,6,6-tetramethyl-3,5-heptanedionato ligand", "formula": "C11H19O2", "smiles": "CC(C)(C)C(=O)C=C([O])C(C)(C)C", "spin": "doublet", "⟨S²⟩_in_ωB97M-V": 0.768}], "run_times": ["search over shapes, conformers and spins, with the learned potential OrbMol-v2, 3 runs (32 to 65 atoms): 176 to 679 s each on 4 vCPUs (AMD EPYC, Intel Xeon).", "PBE0-D3(BJ) relaxations and vibrations, in the DFT code (65 atoms): 144 s on one H200.", "single points in four functionals, with PBE0's charges and bond orders, in the DFT code (65 atoms): 46 s on one H200.", "PBE0-D3(BJ) relaxations and vibrations, in the DFT code, 2 runs (32 to 33 atoms): 229 to 1,216 s each on 16 vCPUs (AMD EPYC).", "single points in four functionals, with PBE0's charges and bond orders, in the DFT code, 2 runs (32 to 33 atoms): 104 to 429 s each on 16 vCPUs (AMD EPYC).", "PBE0 single points without and with spin–orbit coupling, in the DFT code (65 atoms): 65 s on 32 vCPUs (AMD EPYC).", "PBE0 single points without and with spin–orbit coupling, in the DFT code (33 atoms): 203 s on 16 vCPUs (AMD EPYC).", "PBE0 single points without and with spin–orbit coupling, in the DFT code (32 atoms): 446 s on 8 vCPUs (AMD EPYC).", "PBE0-D3(BJ) single points of the two unrelaxed fragments, in the DFT code (33 atoms): 38 s on 16 vCPUs (AMD EPYC)."]}